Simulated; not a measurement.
{"material": "Y₃Ge₅ on AlAs(001)", "family": "semiconductors under one contact", "design": {"semiconductor": "AlAs", "face": "(001)", "contact": "Y3Ge5"}, "name": "Y₃Ge₅ on AlAs(001)", "semiconductor": "AlAs", "semiconductor_face": "(001)", "contact": "Y3Ge5", "contact_structure": "AlB₂ type with ordered vacancies", "contact_space_group": "P-62m", "spin": "none, so any magnetic order is left out", "terminating_element": null, "segregated_element": null, "method": "Periodic cells of alternating semiconductor and contact, each with two interfaces and its own orientation of the contact, which takes the strain. The learned potential PET-MAD chose each cell's endings and arrangement. Our DFT code then relaxed all but the semiconductor's middle in r²SCAN (PAW, 480 eV). A barrier joins r²SCAN's Fermi level to the bulk's HSE06 band edges through the electrostatic potential in that middle, with spin–orbit coupling in the valence edge. It and the interface energy are means of the cell's two interfaces. The interface energy is against the bulk semiconductor and the strained contact, whose strain energy is the learned potential's, at the chemical potentials given, which are in the middle of any range that is left free, and against the pure element for any added atoms. That with no reservoir has each cell at the potentials that favour it least, of those that the two crystals allow. A relaxation has settled once its forces are under 0.12 eV/Å and the next step promises under 0.03 eV, or once they are under 0.35 eV/Å and two steps have gained under 0.03 eV.", "check_against_measurements": {"summary": "The calculated electron barriers were compared with 84 published values, for cleanly laid metals and a few silicides on 16 semiconductors, and their difference between two semiconductors under one contact was 0.42 eV off (root mean square), or 0.38 eV without two partly finished cases. Diamond, SiC, GaN and ZnO were then set aside, as their barriers had been 0.6 to 1.2 eV off in separate checks of changing the contact, and on the other eleven it was 0.30 eV off, against 0.58 eV for predicting none, with barriers that were 0.16 eV too low on average, and nearly 0.4 eV on ZnS, ZnTe and CdTe. The difference between two contacts on one III–V crystal was worse than predicting none, and so was that between two nitrides or other such compounds on Si or Ge. On Ge, counting a later comparison, six of the seven contacts that were calculated under 0.35 eV measure 0.49 to 0.60. The ordered alloys, InAs, GaSb, AlSb, AlP, BP, BAs, BeTe, CdSe, the polar faces of CdS, compound contacts on any of these but Si and Ge, hole barriers, interface energies and the effect of changing the face are unchecked.", "properties": {"electron barrier": {"bar": "missed, with an error in a change of 0.42 eV, against a bar of 0.40 and 1.50 for predicting no change, once two partly finished cases are counted", "least_change_taken_as_resolved": "0.45 eV"}}, "failed": {"a barrier's change between two contacts on one III–V crystal": "an error in a change of 0.22 eV, against a bar of 0.40 and 0.17 for predicting no change", "a barrier's change between two nitrides or other such compounds on Si or Ge": "an error in a change of 0.36 eV, against a bar of 0.40 and 0.26 for predicting no change"}}, "notes": ["arsenic's chemical potential is against its layers as r²SCAN relaxed them, which lie much further apart than in grey arsenic", "every interface is clean and at 0 K; the search lets the outer 3 to 4 Å of each crystal mix, which for a reactive metal can take up most or all of the contact, as that may be only 11 Å thick", "the search is short and can miss the lowest arrangement, and the barriers have no image lowering or band bending", "the k-mesh is shifted to leave out the zone's centre, so states at a band's very edge aren't sampled; a negative barrier means that the Fermi level lies in the band, and its size is rough", "VASP supplied the band edges' small steps from the k-mesh to the true extrema, and the spin–orbit shift"], "caution": "Some of these results are doubtful; see the notes after them.", "electron_barrier_eV": 0.64, "hole_barrier_eV": 1.36, "hse06_band_gap_eV": 1.99, "interface_energy_J_per_m2": -0.16, "interface_energy_with_no_reservoir_J_per_m2": 0.74, "values_are": "means over the cells", "cells_without_a_result": 0, "barrier_standard_error_eV": 0.15, "barrier_standard_error_is": "from the difference between a cell's two interfaces", "chemical_potentials_against_the_elements_eV": {"Al": -0.63, "As": -0.63, "Y": -1.02, "Ge": -0.61}, "cells": [{"contact_face": "(11-20)", "contact_strains_percent": [0.8, -3.8], "area_angstrom2": 96.7, "formula": "Al48As54Ge40Y31", "electron_barrier_eV": 0.58, "hole_barrier_eV": 1.41, "interface_energy_J_per_m2": -0.19, "rough_electron_barriers_at_the_semiconductors_upper_and_lower_faces_from_the_field_in_its_middle_eV": [0.72, 0.44], "k_mesh": [4, 2, 1], "largest_force_eV_per_angstrom": 0.087, "relaxation_settled": true, "thickest_mixed_layer_angstrom": 1.9, "contact_atoms": 71, "contact_atoms_over_3.6_angstrom_from_the_semiconductors": 54, "structure_from_the_learned_potential": {"lattice_angstrom": [[0.0, 8.028, 0.0], [-12.041, 0.0, 0.0], [3.904, 1.988, 40.453]], "species": ["Ge", "Ge", "Ge", "Ge", "Ge", "Ge", "Ge", "Ge", "Ge", "Ge", "Y", "Y", "Y", "Y", "Y", "Y", "As", "As", "As", "As", "As", "As", "Al", "Al", "Al", "Al", "Al", "Al", "As", "As", "As", "As", "As", "As", "Al", "Al", "Al", "Al", "Al", "Al", "As", "As", "As", "As", "As", "As", "Al", "Al", "Al", "Al", "Al", "Al", "As", "As", "As", "As", "As", "As", "Al", "Al", "Al", "Al", "Al", "Al", "As", "As", "As", "As", "As", "As", "Al", "Al", "Al", "Al", "Al", "Al", "As", "As", "As", "As", "As", "As", "Al", "Al", "Al", "Al", "Al", "Al", "As", "As", "As", "As", "As", "As", "Al", "Al", "Al", "Al", "Al", "Al", "As", "As", "As", "As", "As", "As", "Al", "Al", "Al", "Al", "Al", "Al", "Y", "As", "As", "As", "As", "As", "As", "Y", "Y", "Y", "Y", "Y", "Y", "Ge", "Ge", "Ge", "Ge", "Ge", "Ge", "Ge", "Ge", "Ge", "Ge", "Y", "Y", "Y", "Y", "Y", "Y", "Ge", "Ge", "Ge", "Ge", "Ge", "Ge", "Ge", "Ge", "Ge", "Ge", "Y", "Y", "Y", "Y", "Y", "Y", "Ge", "Ge", "Ge", "Ge", "Ge", "Ge", "Ge", "Ge", "Ge", "Ge", "Y", "Y", "Y", "Y", "Y", "Y"], "cartesian_positions_angstrom": [[-1.995, 2.025, -16.201], [-1.995, 6.039, -16.202], [-6.256, 6.038, -14.978], [-6.256, 2.024, -14.978], [-9.772, 6.036, -14.978], [-9.772, 2.022, -14.978], [-0.195, 2.025, -14.266], [-3.787, 2.026, -14.255], [-0.195, 6.039, -14.267], [-3.786, 6.04, -14.255], [-1.996, 4.03, -12.968], [-1.997, 8.044, -12.968], [-5.877, 4.028, -12.808], [-5.877, 8.042, -12.808], [-10.176, 4.028, -12.809], [-10.176, 8.041, -12.809], [-8.03, 6.029, -11.685], [-8.03, 2.016, -11.685], [-4.046, 2.013, -11.394], [-12.01, 2.014, -11.39], [-4.046, 6.027, -11.394], [-12.01, 6.028, -11.39], [-9.933, 2.007, -9.96], [-9.933, 6.021, -9.96], [-6.124, 2.006, -9.961], [-6.123, 6.02, -9.96], [-2.007, 2.006, -9.911], [-2.007, 6.02, -9.911], [-10.001, 8.028, -8.547], [-6.056, 8.028, -8.548], [-10.001, 4.014, -8.547], [-6.056, 4.014, -8.548], [-2.008, 8.027, -8.519], [-2.008, 4.013, -8.52], [-4.033, 0.001, -7.107], [-12.025, 0.001, -7.107], [-12.025, 4.015, -7.107], [-4.033, 4.015, -7.107], [-8.029, 0.001, -7.076], [-8.029, 4.015, -7.076], [-8.027, 6.021, -5.679], [-8.027, 2.007, -5.679], [-4.021, 6.02, -5.698], [-4.021, 2.006, -5.699], [0.007, 6.02, -5.698], [0.007, 2.007, -5.699], [-6.021, 2.007, -4.257], [-6.021, 6.021, -4.257], [-2.007, 2.007, -4.257], [-2.007, 6.021, -4.257], [-10.034, 2.007, -4.257], [-10.034, 6.021, -4.257], [-6.021, 4.014, -2.838], [-6.021, 0.0, -2.838], [-2.007, 4.014, -2.838], [-2.007, 0.0, -2.838], [-10.034, 4.014, -2.838], [-10.034, 0.0, -2.838], [-4.014, 0.0, -1.419], [-4.014, 4.014, -1.419], [0.0, 0.0, -1.419], [0.0, 4.014, -1.419], [-8.028, 0.0, -1.419], [-8.028, 4.014, -1.419], [-4.014, 2.007, 0.0], [-4.014, 6.021, 0.0], [0.0, 2.007, 0.0], [0.0, 6.021, 0.0], [-8.028, 2.007, 0.0], [-8.028, 6.021, 0.0], [-2.007, 6.021, 1.419], [-2.007, 2.007, 1.419], [-10.034, 6.021, 1.419], [-10.034, 2.007, 1.419], [-6.021, 6.021, 1.419], [-6.021, 2.007, 1.419], [-2.007, 0.0, 2.838], [-2.007, 4.014, 2.838], [-10.034, 0.0, 2.838], [-10.034, 4.014, 2.838], [-6.021, 0.0, 2.838], [-6.021, 4.014, 2.838], [0.0, 4.014, 4.257], [0.0, 0.0, 4.257], [-8.028, 4.014, 4.257], [-8.028, 0.0, 4.257], [-4.014, 4.014, 4.257], [-4.014, 0.0, 4.257], [0.0, 6.02, 5.669], [0.032, 2.006, 5.689], [-8.046, 6.02, 5.686], [-8.013, 2.006, 5.676], [-4.038, 6.02, 5.696], [-4.021, 2.006, 5.692], [-2.004, 6.019, 7.052], [-1.991, 2.007, 7.053], [-10.058, 6.022, 7.114], [-9.995, 2.007, 7.124], [-6.051, 6.02, 7.127], [-6.03, 2.006, 7.131], [-10.035, 4.028, 8.54], [-6.053, 4.018, 8.534], [-6.053, 8.021, 8.534], [-10.038, 8.014, 8.542], [-2.002, 0.026, 8.56], [-2.004, 3.987, 8.561], [-11.931, 3.267, 9.922], [-11.934, 0.754, 9.924], [-8.046, 4.015, 10.011], [-8.046, 8.023, 10.011], [-4.104, 0.05, 10.009], [-4.106, 3.96, 10.011], [-1.304, 6.021, 10.431], [-8.202, 2.004, 11.37], [-8.065, 6.018, 11.387], [-3.927, 6.019, 11.413], [-4.088, 2.004, 11.421], [-0.189, 7.972, 12.313], [-0.191, 4.069, 12.316], [-10.165, 6.022, 13.291], [-10.23, 2.009, 13.309], [-6.198, 2.005, 13.448], [-2.106, 2.005, 13.414], [-6.137, 6.02, 13.501], [-2.124, 6.02, 13.726], [-4.177, 3.994, 14.463], [-4.177, 0.015, 14.465], [-8.212, 4.01, 14.486], [-8.211, -0.001, 14.486], [-10.54, 4.024, 15.518], [-10.539, 8.02, 15.519], [-2.004, 3.979, 15.81], [-2.003, 0.031, 15.811], [-6.191, 4.008, 16.005], [-6.191, -0.001, 16.006], [-4.137, 6.019, 16.874], [-4.14, 2.005, 16.866], [-0.223, 6.019, 17.074], [-0.205, 2.005, 17.066], [-8.197, 6.018, 16.918], [-8.194, 2.004, 16.925], [-10.149, -0.007, 18.015], [-10.149, 4.01, 18.015], [-5.457, 0.0, 18.567], [-5.458, 4.013, 18.566], [-2.559, 0.004, 18.35], [-2.559, 4.008, 18.35], [-0.225, 8.028, 19.343], [-0.225, 4.01, 19.343], [-7.98, 8.025, 19.245], [-7.981, 4.013, 19.246], [-10.134, 6.018, 20.355], [-10.132, 2.005, 20.356], [-6.253, 6.02, 20.592], [-6.255, 2.006, 20.593], [-2.043, 6.02, 20.577], [-2.043, 2.006, 20.579], [-4.137, 0.001, 21.246], [-4.137, 4.015, 21.246], [-11.767, -0.003, 21.867], [-11.767, 4.011, 21.867], [-8.49, -0.001, 21.814], [-8.49, 4.013, 21.815], [-6.09, 8.024, 22.872], [-6.09, 4.011, 22.872], [-2.148, 8.024, 22.87], [-2.148, 4.012, 22.87], [-4.115, 6.019, 23.959], [-4.115, 2.005, 23.959], [-0.228, 6.02, 24.027], [-0.228, 2.007, 24.027], [-8.005, 6.019, 24.011], [-8.005, 2.006, 24.01]]}, "structure_relaxed_in_r2scan": {"lattice_angstrom": [[0.0, 8.028, 0.0], [-12.041, 0.0, 0.0], [3.987, 1.999, 40.533]], "species": ["Ge", "Ge", "Ge", "Ge", "Ge", "Ge", "Ge", "Ge", "Ge", "Ge", "Y", "Y", "Y", "Y", "Y", "Y", "As", "As", "As", "As", "As", "As", "Al", "Al", "Al", "Al", "Al", "Al", "As", "As", "As", "As", "As", "As", "Al", "Al", "Al", "Al", "Al", "Al", "As", "As", "As", "As", "As", "As", "Al", "Al", "Al", "Al", "Al", "Al", "As", "As", "As", "As", "As", "As", "Al", "Al", "Al", "Al", "Al", "Al", "As", "As", "As", "As", "As", "As", "Al", "Al", "Al", "Al", "Al", "Al", "As", "As", "As", "As", "As", "As", "Al", "Al", "Al", "Al", "Al", "Al", "As", "As", "As", "As", "As", "As", "Al", "Al", "Al", "Al", "Al", "Al", "As", "As", "As", "As", "As", "As", "Al", "Al", "Al", "Al", "Al", "Al", "Y", "As", "As", "As", "As", "As", "As", "Y", "Y", "Y", "Y", "Y", "Y", "Ge", "Ge", "Ge", "Ge", "Ge", "Ge", "Ge", "Ge", "Ge", "Ge", "Y", "Y", "Y", "Y", "Y", "Y", "Ge", "Ge", "Ge", "Ge", "Ge", "Ge", "Ge", "Ge", "Ge", "Ge", "Y", "Y", "Y", "Y", "Y", "Y", "Ge", "Ge", "Ge", "Ge", "Ge", "Ge", "Ge", "Ge", "Ge", "Ge", "Y", "Y", "Y", "Y", "Y", "Y"], "cartesian_positions_angstrom": [[-1.992, 2.015, -16.444], [-1.992, 6.028, -16.444], [-6.139, 6.026, -14.959], [-6.139, 2.013, -14.959], [-9.859, 6.026, -14.99], [-9.859, 2.015, -14.99], [-0.301, 2.016, -14.346], [-3.634, 2.016, -14.314], [-0.301, 6.028, -14.346], [-3.634, 6.029, -14.314], [-1.969, 4.022, -12.911], [-1.97, 8.036, -12.912], [-5.866, 4.019, -12.778], [-5.866, 8.033, -12.779], [-10.17, 4.019, -12.801], [-10.172, 8.033, -12.804], [-8.028, 6.023, -11.647], [-8.028, 2.009, -11.647], [-4.075, 2.008, -11.38], [-11.97, 2.009, -11.382], [-4.075, 6.022, -11.38], [-11.97, 6.023, -11.382], [-9.926, 2.008, -9.938], [-9.926, 6.022, -9.938], [-6.124, 2.007, -9.937], [-6.124, 6.021, -9.938], [-2.005, 2.009, -9.949], [-2.005, 6.023, -9.949], [-9.986, 8.028, -8.518], [-6.07, 8.028, -8.518], [-9.986, 4.014, -8.518], [-6.07, 4.014, -8.518], [-2.007, 8.03, -8.54], [-2.007, 4.016, -8.541], [-4.03, 0.001, -7.127], [-12.026, 0.001, -7.128], [-12.027, 4.014, -7.128], [-4.03, 4.014, -7.128], [-8.027, 0.0, -7.06], [-8.027, 4.014, -7.06], [-8.028, 6.021, -5.655], [-8.028, 2.007, -5.655], [-4.017, 6.021, -5.696], [-4.017, 2.008, -5.696], [0.003, 6.021, -5.696], [0.003, 2.008, -5.696], [-6.021, 2.007, -4.257], [-6.021, 6.021, -4.257], [-2.007, 2.007, -4.257], [-2.007, 6.021, -4.257], [-10.034, 2.007, -4.257], [-10.034, 6.021, -4.257], [-6.021, 4.014, -2.838], [-6.021, 0.0, -2.838], [-2.007, 4.014, -2.838], [-2.007, 0.0, -2.838], [-10.034, 4.014, -2.838], [-10.034, 0.0, -2.838], [-4.014, 0.0, -1.419], [-4.014, 4.014, -1.419], [0.0, 0.0, -1.419], [0.0, 4.014, -1.419], [-8.028, 0.0, -1.419], [-8.028, 4.014, -1.419], [-4.014, 2.007, 0.0], [-4.014, 6.021, 0.0], [0.0, 2.007, 0.0], [0.0, 6.021, 0.0], [-8.028, 2.007, 0.0], [-8.028, 6.021, 0.0], [-2.007, 6.021, 1.419], [-2.007, 2.007, 1.419], [-10.034, 6.021, 1.419], [-10.034, 2.007, 1.419], [-6.021, 6.021, 1.419], [-6.021, 2.007, 1.419], [-2.007, 0.0, 2.838], [-2.007, 4.014, 2.838], [-10.034, 0.0, 2.838], [-10.034, 4.014, 2.838], [-6.021, 0.0, 2.838], [-6.021, 4.014, 2.838], [0.0, 4.014, 4.257], [0.0, 0.0, 4.257], [-8.028, 4.014, 4.257], [-8.028, 0.0, 4.257], [-4.014, 4.014, 4.257], [-4.014, 0.0, 4.257], [-0.01, 6.021, 5.662], [0.022, 2.007, 5.68], [-8.062, 6.021, 5.678], [-8.027, 2.007, 5.668], [-4.041, 6.021, 5.69], [-4.034, 2.007, 5.68], [-2.009, 6.021, 7.062], [-2.005, 2.007, 7.044], [-10.076, 6.021, 7.119], [-10.009, 2.007, 7.13], [-6.064, 6.021, 7.117], [-6.042, 2.007, 7.125], [-10.056, 4.032, 8.535], [-6.074, 4.02, 8.514], [-6.074, 8.022, 8.514], [-10.055, 8.009, 8.535], [-2.008, 0.033, 8.54], [-2.008, 3.981, 8.539], [-11.958, 3.268, 9.923], [-11.958, 0.746, 9.923], [-8.068, 4.014, 10.01], [-8.068, 8.028, 10.01], [-4.115, 0.048, 9.981], [-4.114, 3.966, 9.981], [-1.335, 6.021, 10.435], [-8.234, 2.007, 11.359], [-8.105, 6.021, 11.367], [-3.979, 6.021, 11.36], [-4.125, 2.007, 11.374], [-0.228, 7.984, 12.315], [-0.228, 4.058, 12.315], [-10.194, 6.021, 13.289], [-10.252, 2.007, 13.335], [-6.207, 2.007, 13.451], [-2.173, 2.007, 13.39], [-6.162, 6.021, 13.496], [-2.209, 6.021, 13.688], [-4.242, 3.993, 14.481], [-4.242, 0.021, 14.481], [-8.207, 4.014, 14.43], [-8.207, -0.0, 14.431], [-10.433, 4.022, 15.621], [-10.434, 8.02, 15.62], [-1.987, 3.983, 15.768], [-1.987, 0.032, 15.768], [-6.226, 4.012, 16.083], [-6.226, 0.002, 16.083], [-4.152, 6.021, 16.844], [-4.152, 2.007, 16.83], [-0.204, 6.021, 17.092], [-0.188, 2.007, 17.081], [-8.246, 6.021, 16.862], [-8.25, 2.007, 16.865], [-10.121, -0.004, 18.15], [-10.121, 4.017, 18.15], [-5.155, 0.006, 18.698], [-5.155, 4.011, 18.698], [-2.478, 0.006, 18.271], [-2.478, 4.007, 18.271], [-0.226, 8.03, 19.375], [-0.226, 4.012, 19.374], [-7.81, 8.029, 19.105], [-7.81, 4.015, 19.105], [-10.09, 6.021, 20.484], [-10.09, 2.007, 20.482], [-6.205, 6.021, 20.576], [-6.209, 2.008, 20.583], [-2.046, 6.021, 20.579], [-2.045, 2.007, 20.577], [-4.09, 0.0, 21.307], [-4.09, 4.013, 21.307], [-11.754, 0.001, 21.911], [-11.754, 4.012, 21.911], [-8.356, -0.0, 21.766], [-8.356, 4.014, 21.767], [-6.036, 8.029, 22.898], [-6.036, 4.015, 22.898], [-2.084, 8.029, 22.96], [-2.085, 4.014, 22.96], [-4.035, 6.021, 24.041], [-4.036, 2.007, 24.038], [-0.125, 6.021, 24.114], [-0.125, 2.007, 24.115], [-7.937, 6.021, 24.072], [-7.939, 2.008, 24.073]]}}, {"contact_face": "(11-20)", "contact_strains_percent": [0.8, -3.8], "area_angstrom2": 96.7, "formula": "Al48As54Ge40Y31", "electron_barrier_eV": 0.69, "hole_barrier_eV": 1.3, "interface_energy_J_per_m2": -0.13, "rough_electron_barriers_at_the_semiconductors_upper_and_lower_faces_from_the_field_in_its_middle_eV": [0.96, 0.43], "k_mesh": [4, 2, 1], "largest_force_eV_per_angstrom": 0.072, "relaxation_settled": true, "thickest_mixed_layer_angstrom": 0.0, "contact_atoms": 71, "contact_atoms_over_3.6_angstrom_from_the_semiconductors": 52, "structure_from_the_learned_potential": {"lattice_angstrom": [[8.028, 0.0, 0.0], [0.0, 12.041, 0.0], [4.015, -2.01, 40.421]], "species": ["Ge", "Ge", "Ge", "Ge", "Ge", "Ge", "Ge", "Ge", "Ge", "Ge", "Y", "Y", "Y", "Y", "Y", "Y", "As", "As", "As", "As", "As", "As", "Al", "Al", "Al", "Al", "Al", "Al", "As", "As", "As", "As", "As", "As", "Al", "Al", "Al", "Al", "Al", "Al", "As", "As", "As", "As", "As", "As", "Al", "Al", "Al", "Al", "Al", "Al", "As", "As", "As", "As", "As", "As", "Al", "Al", "Al", "Al", "Al", "Al", "As", "As", "As", "As", "As", "As", "Al", "Al", "Al", "Al", "Al", "Al", "As", "As", "As", "As", "As", "As", "Al", "Al", "Al", "Al", "Al", "Al", "As", "As", "As", "As", "As", "As", "Al", "Al", "Al", "Al", "Al", "Al", "As", "As", "As", "As", "As", "As", "Al", "Al", "Al", "Al", "Al", "Al", "As", "As", "As", "As", "As", "As", "Y", "Y", "Y", "Y", "Y", "Y", "Y", "Ge", "Ge", "Ge", "Ge", "Ge", "Ge", "Ge", "Ge", "Ge", "Ge", "Y", "Y", "Y", "Y", "Y", "Y", "Ge", "Ge", "Ge", "Ge", "Ge", "Ge", "Ge", "Ge", "Ge", "Ge", "Y", "Y", "Y", "Y", "Y", "Y", "Ge", "Ge", "Ge", "Ge", "Ge", "Ge", "Ge", "Ge", "Ge", "Ge", "Y", "Y", "Y", "Y", "Y", "Y"], "cartesian_positions_angstrom": [[-0.005, 8.031, -16.55], [4.008, 8.032, -16.613], [-0.003, 0.182, -14.969], [4.011, 0.163, -14.972], [4.013, 3.864, -14.972], [-0.001, 3.845, -14.969], [-0.005, 6.36, -14.322], [4.009, 6.394, -14.343], [-0.007, 9.707, -14.322], [4.006, 9.673, -14.343], [6.021, 8.036, -12.81], [1.998, 8.036, -12.809], [6.019, 4.175, -12.816], [2.008, 4.175, -12.816], [2.006, 11.896, -12.816], [6.017, 11.896, -12.816], [4.012, 2.013, -11.704], [-0.002, 2.013, -11.704], [8.026, 6.026, -11.397], [8.028, 10.041, -11.398], [4.014, 10.039, -11.409], [4.012, 6.028, -11.408], [2.007, 2.006, -10.087], [6.02, 2.007, -10.087], [2.009, 10.037, -9.869], [6.017, 6.017, -9.867], [2.007, 6.017, -9.867], [6.018, 10.037, -9.869], [2.006, 3.956, -8.563], [6.019, 3.957, -8.563], [6.021, 0.055, -8.562], [2.008, 0.055, -8.562], [2.008, 8.028, -8.484], [6.019, 8.028, -8.484], [4.013, 3.988, -7.115], [8.028, 0.027, -7.115], [8.027, 3.989, -7.116], [4.014, 0.029, -7.114], [8.027, 8.028, -7.06], [4.013, 8.028, -7.058], [4.014, 2.008, -5.684], [4.014, 5.998, -5.696], [4.014, 10.057, -5.697], [8.027, 2.008, -5.686], [8.027, 5.999, -5.697], [8.028, 10.056, -5.698], [6.021, 10.034, -4.257], [6.021, 2.007, -4.257], [6.021, 6.021, -4.257], [2.007, 10.034, -4.257], [2.007, 2.007, -4.257], [2.007, 6.021, -4.257], [6.021, 0.0, -2.838], [6.021, 4.014, -2.838], [6.021, 8.028, -2.838], [2.007, 12.041, -2.838], [2.007, 4.014, -2.838], [2.007, 8.028, -2.838], [0.0, 8.028, -1.419], [0.0, 0.0, -1.419], [0.0, 4.014, -1.419], [4.014, 8.028, -1.419], [4.014, 0.0, -1.419], [4.014, 4.014, -1.419], [0.0, 10.034, 0.0], [0.0, 2.007, 0.0], [0.0, 6.021, 0.0], [4.014, 10.034, 0.0], [4.014, 2.007, 0.0], [4.014, 6.021, 0.0], [2.007, 6.021, 1.419], [2.007, 10.034, 1.419], [2.007, 2.007, 1.419], [6.021, 6.021, 1.419], [6.021, 10.034, 1.419], [6.021, 2.007, 1.419], [2.007, 8.028, 2.838], [2.007, 0.0, 2.838], [2.007, 4.014, 2.838], [6.021, 8.028, 2.838], [6.021, 0.0, 2.838], [6.021, 4.014, 2.838], [4.014, 4.014, 4.257], [4.014, 8.028, 4.257], [4.014, 0.0, 4.257], [8.028, 4.014, 4.257], [8.028, 8.028, 4.257], [8.028, 0.0, 4.257], [4.019, 6.02, 5.691], [3.988, 10.027, 5.678], [3.99, 2.013, 5.677], [8.022, 6.02, 5.693], [8.052, 10.027, 5.679], [8.052, 2.013, 5.678], [6.02, 2.154, 7.027], [6.02, 9.888, 7.028], [2.008, 6.019, 7.123], [6.02, 6.022, 7.136], [2.007, 9.989, 7.151], [2.008, 2.052, 7.149], [6.022, 12.042, 8.221], [2.008, 4.029, 8.579], [2.005, 8.009, 8.579], [6.023, 4.03, 8.584], [2.005, 12.043, 8.566], [6.02, 8.011, 8.587], [4.301, 12.041, 9.848], [7.739, 12.041, 9.852], [0.013, 4.058, 10.04], [4.005, 4.059, 10.039], [0.011, 7.984, 10.041], [4.001, 7.983, 10.041], [4.052, 1.981, 11.403], [4.051, 10.061, 11.404], [7.983, 1.983, 11.408], [7.986, 10.062, 11.405], [0.016, 6.02, 11.493], [3.988, 6.02, 11.493], [2.006, 0.002, 11.46], [6.02, 6.027, 13.504], [6.018, 2.044, 13.531], [6.021, 10.014, 13.528], [2.006, 6.027, 13.565], [2.005, 2.258, 13.689], [2.006, 9.798, 13.696], [0.046, 0.007, 14.284], [3.968, 0.006, 14.288], [4.05, 4.11, 14.55], [7.988, 4.111, 14.55], [7.988, 7.944, 14.546], [4.052, 7.944, 14.546], [-0.01, 1.982, 15.928], [-0.009, 10.07, 15.926], [4.012, 1.982, 15.93], [4.017, 10.069, 15.926], [2.004, 0.003, 17.043], [6.019, 0.004, 17.054], [2.004, 3.944, 17.058], [6.017, 3.928, 17.067], [2.007, 8.103, 17.055], [6.019, 8.118, 17.065], [4.027, 6.025, 16.265], [8.009, 6.025, 16.266], [4.01, 10.31, 18.47], [0.002, 10.309, 18.472], [4.009, 1.723, 18.478], [0.001, 1.725, 18.479], [4.008, 4.226, 19.227], [8.026, 4.232, 19.217], [4.01, 7.812, 19.225], [8.028, 7.806, 19.217], [2.004, 6.023, 20.661], [6.022, 6.023, 20.664], [2.007, 9.904, 20.586], [6.018, 9.904, 20.584], [2.006, 2.143, 20.59], [6.017, 2.143, 20.587], [4.013, 0.004, 20.99], [8.026, 0.003, 20.962], [4.015, 4.159, 21.776], [0.001, 4.145, 21.765], [4.013, 7.89, 21.775], [-0.0, 7.903, 21.764], [4.011, 10.189, 22.863], [8.025, 10.195, 22.86], [4.011, 1.857, 22.863], [8.024, 1.851, 22.861], [2.003, 0.003, 24.04], [6.022, 0.003, 24.04], [2.004, 3.865, 24.008], [6.019, 3.864, 24.007], [2.003, 8.181, 24.007], [6.018, 8.181, 24.006]]}, "structure_relaxed_in_r2scan": {"lattice_angstrom": [[8.028, 0.0, 0.0], [0.0, 12.041, 0.0], [4.016, -2.009, 40.46]], "species": ["Ge", "Ge", "Ge", "Ge", "Ge", "Ge", "Ge", "Ge", "Ge", "Ge", "Y", "Y", "Y", "Y", "Y", "Y", "As", "As", "As", "As", "As", "As", "Al", "Al", "Al", "Al", "Al", "Al", "As", "As", "As", "As", "As", "As", "Al", "Al", "Al", "Al", "Al", "Al", "As", "As", "As", "As", "As", "As", "Al", "Al", "Al", "Al", "Al", "Al", "As", "As", "As", "As", "As", "As", "Al", "Al", "Al", "Al", "Al", "Al", "As", "As", "As", "As", "As", "As", "Al", "Al", "Al", "Al", "Al", "Al", "As", "As", "As", "As", "As", "As", "Al", "Al", "Al", "Al", "Al", "Al", "As", "As", "As", "As", "As", "As", "Al", "Al", "Al", "Al", "Al", "Al", "As", "As", "As", "As", "As", "As", "Al", "Al", "Al", "Al", "Al", "Al", "As", "As", "As", "As", "As", "As", "Y", "Y", "Y", "Y", "Y", "Y", "Y", "Ge", "Ge", "Ge", "Ge", "Ge", "Ge", "Ge", "Ge", "Ge", "Ge", "Y", "Y", "Y", "Y", "Y", "Y", "Ge", "Ge", "Ge", "Ge", "Ge", "Ge", "Ge", "Ge", "Ge", "Ge", "Y", "Y", "Y", "Y", "Y", "Y", "Ge", "Ge", "Ge", "Ge", "Ge", "Ge", "Ge", "Ge", "Ge", "Ge", "Y", "Y", "Y", "Y", "Y", "Y"], "cartesian_positions_angstrom": [[-0.005, 8.031, -16.524], [4.007, 8.031, -16.575], [-0.004, 0.157, -14.979], [4.009, 0.15, -14.982], [4.01, 3.871, -14.983], [-0.004, 3.864, -14.98], [-0.004, 6.353, -14.314], [4.008, 6.365, -14.327], [-0.005, 9.71, -14.313], [4.007, 9.698, -14.326], [6.017, 8.031, -12.886], [2.0, 8.031, -12.889], [6.017, 4.182, -12.818], [2.005, 4.182, -12.817], [2.004, 11.878, -12.816], [6.016, 11.878, -12.817], [4.013, 2.009, -11.649], [-0.001, 2.009, -11.65], [8.027, 6.026, -11.381], [8.028, 10.033, -11.38], [4.015, 10.033, -11.384], [4.014, 6.026, -11.386], [2.006, 2.008, -10.07], [6.02, 2.008, -10.069], [2.009, 10.055, -9.877], [6.019, 6.0, -9.877], [2.008, 6.001, -9.878], [6.02, 10.056, -9.876], [2.007, 3.956, -8.542], [6.02, 3.956, -8.541], [6.021, 0.06, -8.542], [2.008, 0.059, -8.543], [2.008, 8.028, -8.505], [6.02, 8.028, -8.504], [4.013, 3.987, -7.116], [8.028, 0.027, -7.117], [8.028, 3.987, -7.116], [4.014, 0.027, -7.117], [8.028, 8.028, -7.091], [4.014, 8.028, -7.089], [4.014, 2.007, -5.67], [4.014, 6.005, -5.691], [4.014, 10.05, -5.691], [8.028, 2.007, -5.67], [8.028, 6.006, -5.692], [8.028, 10.05, -5.691], [6.021, 10.034, -4.257], [6.021, 2.007, -4.257], [6.021, 6.021, -4.257], [2.007, 10.034, -4.257], [2.007, 2.007, -4.257], [2.007, 6.021, -4.257], [6.021, 0.0, -2.838], [6.021, 4.014, -2.838], [6.021, 8.028, -2.838], [2.007, 12.041, -2.838], [2.007, 4.014, -2.838], [2.007, 8.028, -2.838], [0.0, 8.028, -1.419], [0.0, 0.0, -1.419], [0.0, 4.014, -1.419], [4.014, 8.028, -1.419], [4.014, 0.0, -1.419], [4.014, 4.014, -1.419], [0.0, 10.034, 0.0], [0.0, 2.007, 0.0], [0.0, 6.021, 0.0], [4.014, 10.034, 0.0], [4.014, 2.007, 0.0], [4.014, 6.021, 0.0], [2.007, 6.021, 1.419], [2.007, 10.034, 1.419], [2.007, 2.007, 1.419], [6.021, 6.021, 1.419], [6.021, 10.034, 1.419], [6.021, 2.007, 1.419], [2.007, 8.028, 2.838], [2.007, 0.0, 2.838], [2.007, 4.014, 2.838], [6.021, 8.028, 2.838], [6.021, 0.0, 2.838], [6.021, 4.014, 2.838], [4.014, 4.014, 4.257], [4.014, 8.028, 4.257], [4.014, 0.0, 4.257], [8.028, 4.014, 4.257], [8.028, 8.028, 4.257], [8.028, 0.0, 4.257], [4.019, 6.021, 5.683], [3.987, 10.028, 5.672], [3.987, 2.014, 5.672], [8.022, 6.021, 5.682], [8.053, 10.028, 5.671], [8.053, 2.014, 5.671], [6.02, 2.141, 7.036], [6.02, 9.9, 7.035], [2.006, 6.021, 7.118], [6.021, 6.021, 7.138], [2.006, 9.997, 7.153], [2.006, 2.044, 7.154], [6.02, 12.041, 8.233], [2.006, 4.035, 8.559], [2.006, 8.007, 8.559], [6.02, 4.031, 8.576], [2.006, 12.041, 8.567], [6.02, 8.012, 8.576], [4.295, 12.042, 9.851], [7.744, 12.042, 9.853], [0.012, 4.061, 10.027], [4.0, 4.061, 10.027], [0.012, 7.982, 10.027], [4.0, 7.982, 10.027], [4.046, 1.993, 11.388], [4.045, 10.05, 11.387], [7.992, 1.992, 11.389], [7.993, 10.05, 11.388], [0.014, 6.021, 11.475], [3.994, 6.021, 11.476], [2.007, 0.001, 11.5], [6.018, 6.023, 13.497], [6.018, 2.025, 13.517], [6.018, 10.022, 13.516], [2.004, 6.023, 13.552], [2.004, 2.263, 13.687], [2.004, 9.783, 13.688], [0.043, 0.002, 14.355], [3.963, 0.002, 14.357], [4.053, 4.098, 14.523], [7.982, 4.099, 14.523], [7.982, 7.947, 14.524], [4.053, 7.948, 14.524], [-0.008, 2.015, 15.937], [-0.008, 10.03, 15.938], [4.016, 2.016, 15.938], [4.018, 10.03, 15.939], [2.003, 0.002, 17.034], [6.018, 0.002, 17.008], [2.005, 3.96, 17.041], [6.018, 3.938, 17.036], [2.005, 8.085, 17.041], [6.018, 8.106, 17.035], [4.031, 6.022, 16.223], [8.006, 6.022, 16.226], [4.008, 10.338, 18.494], [-0.0, 10.336, 18.494], [4.008, 1.703, 18.495], [-0.001, 1.705, 18.495], [4.011, 4.197, 19.198], [8.024, 4.198, 19.195], [4.011, 7.845, 19.199], [8.024, 7.844, 19.195], [2.003, 6.022, 20.707], [6.019, 6.022, 20.711], [2.005, 9.89, 20.594], [6.016, 9.894, 20.587], [2.005, 2.156, 20.594], [6.016, 2.152, 20.588], [4.01, 0.002, 20.954], [8.026, 0.002, 20.938], [4.011, 4.15, 21.801], [-0.004, 4.142, 21.797], [4.011, 7.895, 21.801], [-0.004, 7.904, 21.797], [4.011, 10.184, 22.867], [8.024, 10.19, 22.864], [4.011, 1.861, 22.866], [8.024, 1.854, 22.864], [2.003, 0.001, 24.004], [6.018, 0.001, 24.008], [2.003, 3.876, 24.059], [6.018, 3.874, 24.056], [2.003, 8.168, 24.058], [6.018, 8.17, 24.056]]}}], "notes_on_the_results": {"notes": ["in cells 1 and 2 the two interfaces together are rich in the semiconductor's anions, as the search could choose among a face's endings and add atoms; a real contact with fewer to draw on could have another barrier", "in 1 of its 2 cells the two crystals have mixed, so the interface isn't abrupt: the barrier there is that of the mixed layer found, and not of the contact's own crystal and face, and the interface energy includes the heat of that reaction, as far as this thin cell and short search let it go", "the search could add or remove atoms at the chemical potentials given, as if from a reservoir, and the interface energy includes what that gained; had the two crystals been their only source, with pure elements left over, the same cells would give 0.74 J/m², or less if those elements reacted in turn"]}, "run_times": ["structure search with the learned potential PET-MAD, 3 runs (111 to 173 atoms): 459 to 855 s each on 16 vCPUs (AMD EPYC).", "r²SCAN relaxation in our DFT code, 2 runs (173 atoms): 228 to 322 s each on 16 vCPUs (AMD EPYC).", "r²SCAN single point in our DFT code (173 atoms): 326 s on 60 vCPUs (Intel Xeon).", "r²SCAN single point in our DFT code (173 atoms): 113 s on 60 vCPUs (Intel Xeon)."]}